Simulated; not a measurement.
{"property": "binding of a point defect to a dislocation", "host": "GaP", "host_structure": "zinc-blende", "dislocation": "90° Shockley partial", "burgers_vector": "1/6⟨112⟩, 2.23 Å long", "line": "⟨110⟩", "glide_plane": "{111}", "core": "Ga core", "form": "glide set, with the double-period reconstruction", "defect": "As in place of P", "series": ["Substitutes for P, and its vacancy, at the 90° Shockley partial (Ga core; double period) in GaP, by defect", "As in place of P at the dislocations of GaP, by dislocation"], "definition": "The defect's energy in the perfect crystal less that at its best place found at the core, each over the same cell without it, so that a positive value means attraction. The defect is defined by the atoms added and removed, and may take any shape. The main value has the Fermi level at the middle of each method's own gap, and on each side the charge that HSE06 makes stable there, among those found. The cores' own bands keep their filling.", "cell": "A periodic cell of 576 atoms, 15.4 Å long along the line, has two straight dislocations of opposite sign, joined by a ribbon of intrinsic stacking fault. Each lies 19 Å from the nearest other, and the cell was strained to cancel its mean stress, except along the line. The two cores are chemically unlike, and can carry opposite charges, which shifts each one's electrostatic potential. One dislocation takes the defect.", "method": "Plane-wave PAW DFT in our DFT code, at 0 K, with no vibrations or spin–orbit coupling. Every run has a cutoff of 330 eV (the middle of its fade, and below the program's default for many elements) and Gaussian smearing of 0.01 eV. r²SCAN relaxed the structures, at its own lattice. The values in HSE06 and a dielectric-dependent r²SCAN hybrid (10.7% exact exchange, which is 1/ε∞ in r²SCAN) are single points on those. Each supercell's energy follows our DFT code's search for lower electronic states, magnetic ones included. The reference is a perfect supercell of 576 atoms with the same length along the line. Forces are under 0.02 eV/Å, at the k-point (¼, ¼, ¼). Charged cells have Kumagai and Oba's correction, with r²SCAN's static permittivity (a mean of 11.4), and the two cells are aligned by the potential at the atoms farthest from the cores. A charge counts only where our own test finds its carriers bound to the defect, and not spread through the cell or along a core. A carrier that only a hybrid's own relaxation would trap is missed.", "search": "At the core the learned potential PET-MAD made 64 relaxations, from unlike sites and from random leaps. At each charge of the main search another learned potential relaxed 44 starts. DFT relaxed 25 structures: the lowest of those and some sites picked for their strain or bonding, and at other charges its own lowest and some with a bond opened. The perfect crystal was searched likewise, with 3 in DFT.", "known_errors": "This kind of calculation missed its small check against measurements. In Si, r²SCAN binds neutral O 44% and neutral B 90% more strongly than measured, and neutral Au 53% more weakly, though measurements average over sites. A weaker check of sites, mostly against images of nitride alloys, passed with 9 of 10: in eight cases in GaN, AlN and diamond (four from one experiment) r²SCAN puts the solute on the observed side of the core, as its size alone would, and in GaN it picks the dislocation that gathers more Al, but not the one that gathers more Mg. Binding energies in other hosts, and the charge levels, are unchecked. In 15 repeats, a cell with 1.8 times the atoms changed r²SCAN's binding by 0.025 eV (3%) on average, and by up to 0.08 eV (20%) for a charged dopant in GaAs. In 5, a longer line changed it by 0.016 eV (1%) on average. In 29 random cases, two searches from different seeds, one twice as wide and neither with exchanges of atoms, gave main values within 0.05 eV in 25. For a vacancy and an interstitial in SiC they differed by 0.6 and 0.7 eV (19 and 66%). In 6 cases the energy at some charge differed by over 0.1 eV, so the other charges and the levels are less sure. On 67 bindings in 14 semiconductors, r²SCAN in VASP differed by 0.024 eV (2%) on average, and at most by 0.18 eV (43%), for Cu in InP. That leaves out five in which VASP ended in another spin state, and those in which it gave no value. In 58 tests of r²SCAN, PBEsol and RPBE on small cells, these settings gave forces within 0.5% of those at 600 eV with the default cores.", "charge": {"at_the_core": 0, "in_the_perfect_crystal": 0}, "binding_energy_eV": {"r²SCAN": 0.21, "HSE06": 0.22, "dielectric-dependent r²SCAN hybrid": 0.22}, "agreement": "All find attraction. They span 0.01 eV, or 5% of their mean size.", "by_charge": {"+3": {"r²SCAN at the core": "4 Ga at 2.43–2.53 Å, 1.0 μB, but not stable while the clean core is neutral, so the core itself may hold these carriers", "r²SCAN in the perfect crystal": "not calculated"}, "+2": {"r²SCAN at the core": "4 Ga at 2.43–2.53 Å, 0.0 μB, but not stable while the clean core is neutral, so the core itself may hold these carriers", "r²SCAN in the perfect crystal": "leaves holes in a band"}, "+1": {"r²SCAN at the core": "4 Ga at 2.46–2.54 Å, 1.0 μB, but not stable while the clean core is neutral, so the core itself may hold these carriers", "r²SCAN in the perfect crystal": "not calculated"}, "0": {"r²SCAN at the core": "4 Ga at 2.46–2.56 Å, 0.0 μB", "r²SCAN in the perfect crystal": "4 Ga at 2.42 Å, 0.0 μB", "binding_eV": {"r²SCAN": 0.21, "HSE06": 0.22}}, "−2": {"r²SCAN at the core": "changes the other dislocation's bonds, probably by passing carriers to it", "r²SCAN in the perfect crystal": "leaves electrons in a band"}}, "charge_levels": {"about": "Transitions between the charges that count, in eV above the perfect crystal's valence edge, so with no shallow, hydrogen-like ones. HSE06 has only the charges that r²SCAN makes stable, or nearly so, in or near its gap, at the core or in the crystal. The core's are given only within the window in which the clean core stays neutral, as judged by the clean array's bands and by opening a bond to trap two carriers.", "r²SCAN": {"crystal's_gap": 1.85, "in_the_perfect_crystal": "none found", "window": [0.45, 1.27], "at_the_core": "none found", "binding_eV_with_the_Fermi_level_at_the_window's_ends": [0.21, 0.21]}, "HSE06": {"crystal's_gap": 2.23, "in_the_perfect_crystal": "none found", "window": [0.75, 1.72], "at_the_core": "none found", "binding_eV_with_the_Fermi_level_at_the_window's_ends": [0.22, 0.22]}}, "by_place": {"about": "r²SCAN's binding at each unlike place that it relaxed, with the charge 0 there and in the perfect crystal.", "columns": ["x from the core's middle (Å)", "y", "the clean site's volume (% over the crystal's)", "nearest atoms", "binding (eV)"], "rows": [[-2.3, -3.2, 8.3, "4 Ga at 2.46–2.56 Å", 0.21], [1.1, -3.3, 5.0, "4 Ga at 2.43–2.53 Å", 0.16], [1.1, -3.3, 5.8, "4 Ga at 2.44–2.50 Å", 0.14], [0.6, -0.2, 1.4, "4 Ga at 2.40–2.49 Å", 0.02], [-10.2, -9.7, 0.2, "4 Ga at 2.42–2.43 Å", 0.01, "between the dislocations"], [3.2, 3.0, -3.5, "4 Ga at 2.37–2.42 Å", -0.1]]}, "structures_in_r²SCAN": {"about": "Of the main states. Atoms are given in Å from the guest, with z along the line, and at the core y normal to {111}. The crystal's nearest neighbours are 2.36 Å apart. A Löwdin charge depends on its basis, and suits only a comparison of the two places.", "clean_core": {"period_ang": 7.71, "in_7.71_ang_of_line": {"rings_of_3_4_5_or_7_atoms": {"5": 4, "7": 8}, "atoms_without_their_four_usual_neighbours": {"Ga bonded to 1 Ga and 3 P": 4}}, "shortest_and_longest_bonds_ang": {"Ga–P": [2.31, 2.51], "Ga–Ga": [2.46, 2.46]}, "least_and_greatest_bond_angle_deg": [93, 137]}, "at_the_core": {"ang_from_the_core's_middle": 3.9, "side": "away from the extra half-plane (stretched)", "clean_site's_Voronoi_volume_percent_over_the_crystal's": 8.3, "clean_site's_neighbours": {"Ga": 4}, "electron's_potential_energy_at_the_clean_site_over_the_far_atoms'_eV": -0.01, "nearest_atoms": "4 Ga at 2.46–2.56 Å", "ang_off_its_site": 0.02, "host_atoms_that_moved_over_0.3_bonds": 0, "Lowdin_charge_e": -0.07, "moment_added_to_the_cell_muB": 0.0, "atoms": ["As 0.00 0.00 0.00", "Ga -1.35 0.68 -1.95", "Ga -0.03 -2.48 -0.01", "Ga -1.39 0.66 1.95", "Ga 2.46 0.72 -0.11", "P -0.20 -0.17 3.86", "P -1.66 3.03 -1.79", "P -0.20 -0.17 -3.88", "P 3.41 -0.08 1.91", "Ga -0.65 3.91 0.22", "P 1.08 -3.30 1.93", "P 1.08 -3.30 -1.95", "P 3.42 -0.08 -2.10", "P -2.29 -3.32 0.00", "P -1.90 2.98 1.99", "P -3.57 -0.19 -1.94", "P -3.59 -0.21 1.91", "P 2.96 3.01 -0.36"]}, "in_the_perfect_crystal": {"nearest_atoms": "4 Ga at 2.42 Å", "ang_off_its_site": 0.0, "host_atoms_that_moved_over_0.3_bonds": 0, "Lowdin_charge_e": -0.06, "moment_added_to_the_cell_muB": 0.0, "relaxation_volume_from_the_cell's_pressure_ang3": 4.7, "atoms": ["As 0.00 0.00 0.00", "Ga -1.14 0.81 -1.98", "Ga -1.14 0.81 1.98", "Ga 0.00 -2.42 0.00", "Ga 2.29 0.81 0.00", "P 0.00 0.00 3.87", "P 0.00 0.00 -3.87", "P 1.12 -3.16 1.94", "P 3.36 0.00 1.94", "P 1.12 -3.16 -1.94", "P 2.24 3.16 0.00", "P -2.24 -3.16 0.00", "P -1.12 3.16 1.94", "P -1.12 3.16 -1.94", "P -3.36 0.00 -1.94", "P -3.36 0.00 1.94", "P 3.36 0.00 -1.94"]}}, "run_times": ["r²SCAN relaxation of the host alone in the dipole's cell, with a search for lower electronic states, in our DFT code (576 atoms): 44 s on one H200.", "a search of a defect's sites and shapes, with the learned potential PET-MAD, 2 runs (576 atoms): 169 to 384 s each on 16 vCPUs (AMD EPYC, AMD EPYC 9755).", "r²SCAN relaxation of the defect in the dipole's cell, with a search for lower electronic states, in our DFT code, 25 runs (576 atoms): 46 to 406 s each on one H100.", "relaxations with a learned potential, and not DFT, 8 runs (576 atoms): 5 to 9 s each on one shared H100.", "r²SCAN relaxation of the host after the guest has left, in the dipole's cell, with a search for lower electronic states, in our DFT code, 2 runs (576 atoms): 61 to 66 s each on one H100.", "HSE06 single point of the defect in the dipole's cell, with a search for lower electronic states, in our DFT code, 4 runs (576 atoms): 108 to 113 s each on one H100.", "HSE06 single point of the host alone in the dipole's cell, with a search for lower electronic states, in our DFT code (576 atoms): 79 s on one H200.", "r²SCAN relaxation of carriers that the clean core traps, in the dipole's cell, with a search for lower electronic states, in our DFT code, 2 runs (576 atoms): 54 to 75 s each on one H200.", "HSE06 single point of carriers that the clean core traps, in the dipole's cell, with a search for lower electronic states, in our DFT code (576 atoms): 81 s on one H200.", "dielectric-dependent r²SCAN hybrid single point of the defect in the dipole's cell, with a search for lower electronic states, in our DFT code (576 atoms): 143 s on one H100.", "dielectric-dependent r²SCAN hybrid single point of the host alone in the dipole's cell, with a search for lower electronic states, in our DFT code (576 atoms): 105 s on one H200.", "r²SCAN relaxation of the host alone in the perfect supercell, with a search for lower electronic states, in our DFT code (576 atoms): 35 s on one H200.", "r²SCAN relaxation of the defect in the perfect supercell, with a search for lower electronic states, in our DFT code (576 atoms): 50 s on one H100.", "r²SCAN relaxation of the defect in the perfect supercell, with a search for lower electronic states, in our DFT code, 2 runs (576 atoms): 55 to 65 s each on one H200.", "HSE06 single point of the defect in the perfect supercell, with a search for lower electronic states, in our DFT code (576 atoms): 106 s on one H200.", "HSE06 single point of the host alone in the perfect supercell, with a search for lower electronic states, in our DFT code (576 atoms): 79 s on one H200.", "dielectric-dependent r²SCAN hybrid single point of the defect in the perfect supercell, with a search for lower electronic states, in our DFT code (576 atoms): 137 s on one H100.", "dielectric-dependent r²SCAN hybrid single point of the host alone in the perfect supercell, with a search for lower electronic states, in our DFT code (576 atoms): 112 s on one H200."]}